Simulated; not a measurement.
{"formula": "PtS2", "space_group": "P-3m1", "property": "point defect", "of": {"defect": "F on S's site"}, "method": {"name": "r²SCAN+rVV10 supercell at one k-point, searched from several starting structures in PBEsol, corrected for its size, and set against HSE06's band edges", "program": "VASP 6.6.1, with our DFT code for the band edges and the permittivity, and pydefect 0.10.1 for the correction"}, "notes": ["Charges from +1 to −1 were calculated, in a supercell of 54 atoms whose images lie 10.7 Å apart. There, at one mean-value k-point, away from Γ, VASP relaxed ten defect structures with PBEsol, and then, with r²SCAN+rVV10, the best at each charge that the defect held. A relaxation stops, often at its first step in the second functional, once it is predicted to gain under 4 meV more in the first or 8 meV in the second, and that gain is counted. One that runs out of steps may have up to 50 meV left. The size correction (after Kumagai and Oba) uses a static permittivity of 9.8 to 19.3 by axis.", "F₂ is taken as no richer than at 1000 K and 1 bar, and all else is at 0 K.", "Only the nearest neighbours are listed, so longer bonds may be left out."], "caution": "Some of these results are doubtful; see the notes after them.", "structure": {"cell": {"a": 3.552, "c": 5.128}, "sites": [["Pt", "1a", 0, 0, 0], ["S", "2d", "1/3", "2/3", 0.2391]], "relaxed_in": "r²SCAN+rVV10", "starting_structure": "a calculated one from the Open Quantum Materials Database"}, "values": {"host_band_gap_eV": 1.22, "stable_charges": [1, 0, -1], "transition_levels": [{"charges": "+1/0", "above_valence_band_eV": 0.46, "below_conduction_band_eV": 0.76}, {"charges": "0/-1", "above_valence_band_eV": 0.86, "below_conduction_band_eV": 0.37}], "formation_energy_with_fermi_level_at_valence_band_top_eV": {"+1": 0.69, "0": 1.15, "-1": 2.0}, "formation_energy_with_fermi_level_in_mid_gap_eV": 1.15, "growth_for_these_energies": {"favours_the_defect": "most", "chemical_potentials_from_elements_at_0_K_eV": {"F": -2.24, "S": -0.29}, "in_equilibrium_with": ["solid PtS from the Materials Project", "solid SF₆ from the Materials Project"]}, "unpaired_electrons": {"+1": 0, "0": 1, "-1": 0}, "capture_of_a_carrier": {"charge_before": 1, "captures": "electron", "zero_phonon_line_eV": 0.76, "relaxation_energy_eV": 0.07, "mean_phonon_energy_meV": null, "huang_rhys_factor": null, "classical_barrier_to_nonradiative_capture_eV": null, "emission_peak_if_radiative_eV": 0.69, "emission_width_at_300_K_eV": 0.15}}, "ground_state": {"method": "r²SCAN+rVV10", "program": "our DFT code", "energy_above_hull_meV_per_atom": 0, "magnetic_order": "none"}, "notes_on_the_results": {"notes": ["Aligned by the mean electrostatic potential, HSE06's valence-band top lies 0.21 eV below r²SCAN+rVV10's, and its conduction-band bottom 0.24 eV above r²SCAN+rVV10's, whose gap is 0.77 eV with the supercell's settings. These values leave out spin–orbit coupling, which widens the ground state's gap by 0.05 eV. Unless it is said below, a deep level stays put while those edges move, so its depth changes by that edge's shift.", "At a charge of +1, it has 3 Pt at 2.27 to 2.30 Å, where S had 3 Pt at 2.39 Å, and lies 0.3 Å off the site. At a charge of 0, with one unpaired electron and 69% of the atoms' spin on three Pt and two S, it has 3 Pt at 2.24 to 2.34 Å, where S had 3 Pt at 2.39 Å, and lies 0.3 Å off the site. At a charge of −1, it has 3 Pt at 2.16 to 2.49 Å, where S had 3 Pt at 2.39 Å.", "At a charge of +1 the defect can capture an electron from the conduction-band bottom, which frees 0.76 eV. The atoms then move, by 1.4 amu^½ Å in mass-weighted distance, and give 0.07 eV to phonons, so the emission peaks at 0.69 eV. They relax too little within the cell for the phonons' energy to be told from noise, but by a classical estimate the band is 0.15 eV wide at half its height at 300 K. As it came, that energy is 35 meV, for a Huang–Rhys factor of 2.2, which is only for information. The two states' parabolas cross 1.6 eV up, which is the classical barrier to capture without light. Any error in HSE06's gap passes into these energies. With so little relaxation the barrier can't be told from noise either. In our tests in GaN, this method's emission peaks were 0.15 to 0.9 eV too low.", "The remaining notes are on the crystal's structure and ground state.", "The crystal's relaxation began in space group C2/m with 3 atoms in the primitive cell, and ended within 0.03 Å of the higher symmetry of space group P-3m1.", "At its size, the gap in r²SCAN+rVV10 is typically 20 to 40% too narrow, by our tests, and can be under half the real one."], "on_the_method": {"known_error": "Twenty donors' levels were 0.15 eV from measured ones on average, but the seven deeper than 0.1 eV were 0.4 off and the worst 1.4; formation energies were 0.5 eV off for Schottky and Frenkel pairs, nearly all in halides, and a like calculation of neutral oxygen vacancies was 0.8 eV off."}}, "run_times": {"this_property": ["Our DFT code, r²SCAN single point, 2 runs (3 atoms): 4 s (240 k-points) and 8 s (864 k-points) on 4 vCPUs.", "Our DFT code, r²SCAN single point with band energies, 3 runs (3 atoms, 450 k-points): from 4 s (bands at 47 k-points) to 7 s (bands at 232 k-points) on 4 vCPUs, summing to 15 s.", "Our DFT code, HSE06 single point with band energies (3 atoms, 288 k-points, bands at 3 k-points): 12 s on 16 vCPUs (AMD EPYC).", "Our DFT code, HSE06 single point (3 atoms, 288 k-points): 9 s on 16 vCPUs (Intel Xeon).", "Our DFT code, r²SCAN single point with band energies (3 atoms, 384 k-points, bands at 4 k-points): 4 s on 4 vCPUs (Intel Xeon).", "Our DFT code, r²SCAN DFPT Γ-point phonons, permittivity and Born charges with their ground state (3 atoms, 450 k-points, 1,323-point k-mesh for the density and further k-points of its own for the field's response): 48 s on 4 vCPUs (Intel Xeon).", "pydefect, finite-size charge corrections, 10 runs: 2 to 3 s each on 4 vCPUs (Intel Xeon), summing to 22 s.", "Its runs, timed or not, include those on the perfect crystal, and any on an element, but not those behind its hull of competing phases."]}}